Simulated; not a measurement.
{"formula": "La2RuIr3Ge4", "space_group": "P-4m2", "property": "orbital make-up of the electronic states", "method": {"name": "r²SCAN, with Löwdin's projections of the states", "program": "our DFT code", "known_error": "In our tests on 61 crystals, our DFT code and VASP agreed within 0.05 eV on a centre and 1 point on a share nine times in ten, but another choice of orbitals often changes a share by 10 to 60% of itself, and typically moves a centre by 0.1 eV, or by 0.3 for an early metal's d and 0.7 for a metal's p."}, "notes": ["Our DFT code projects the states on free atoms' orbitals, made orthogonal by Löwdin's method, and our own script averages over energy, so counts and shares are approximate.", "A shell's centre is the mean energy of the middle 80% of its filled states, over all its element's atoms, and its marks are the means around their 10% and 90% points. Its count includes its share of the bonds, so a formally empty shell has one too.", "Energies are from the Fermi level, and states are counted down to −12 eV, or −17 for La 5d, Ge 4s and Ge 4p. A shell may have gaps between its marks, so its centre is a mean and needn't be a level. Weight in a distant band can pull a mark far out, and the centre too.", "Densities of states are of both spins, and are converged to about 5%, except beside narrow peaks and in dips. Those at the Fermi level are averaged over about 0.1 eV, so beside a steep edge they take in its tail.", "The rest of the states lies in shells that aren't named, such as most elements' outer s, or in no orbital, as between the atoms. Most metals' empty p shells aren't projected on, so their neighbours' counts and shares take in part of that weight.", "The d shell of La is wide enough to take in part of the neighbours' states, so its weight in the filled states and at the Fermi level can be too high.", "The f shell of La is empty in the free atom, so its count is mixed in from other states, and its weight in the filled states and at the Fermi level depends much on the projection.", "These states are calculated without spin–orbit coupling, which would split Ir 5d."], "structure": {"cell": {"a": 4.336, "c": 9.945}, "sites": [["La", "2g", 0, 0.5, 0.2511], ["Ru", "1a", 0, 0, 0], ["Ir", "1b", 0.5, 0.5, 0], ["Ir", "2g", 0, 0.5, 0.6257], ["Ge", "1c", 0.5, 0.5, 0.5], ["Ge", "1d", 0, 0, 0.5], ["Ge", "2g", 0, 0.5, 0.8761]], "relaxed_in": "r²SCAN", "starting_structure": "a calculated one from the Alexandria database"}, "values": {"filled_shells": {"La 5d": {"electrons_per_atom": 2.1, "centre_eV": -2.9, "lower_mark_eV": -8.3, "upper_mark_eV": -0.4}, "La 4f": {"electrons_per_atom": 0.2, "centre_eV": -1.9, "lower_mark_eV": -5.1, "upper_mark_eV": -0.3}, "Ru 4d": {"electrons_per_atom": 7.5, "centre_eV": -2.17, "lower_mark_eV": -4.6, "upper_mark_eV": -0.8}, "Ir 5d": {"electrons_per_atom": 8.1, "centre_eV": -2.92, "lower_mark_eV": -5.1, "upper_mark_eV": -1.2}, "Ge 4s": {"electrons_per_atom": 1.4, "centre_eV": -9.31, "lower_mark_eV": -10.8, "upper_mark_eV": -4.5}, "Ge 4p": {"electrons_per_atom": 2.7, "centre_eV": -3.79, "lower_mark_eV": -6.8, "upper_mark_eV": -0.8}}, "states_at_the_fermi_level_per_eV_per_atom": 0.48, "mean_states_per_eV_per_atom_in_ranges_from_the_fermi_level": {"−1.5 to 0 eV": 0.64, "−0.3 to 0 eV": 0.5, "0 to 0.3 eV": 0.51, "0 to 1.5 eV": 0.48}, "shares_at_the_fermi_level_percent": {"Ge 4p": 27, "Ir 5d": 25, "La 5d": 25, "Ru 4d": 10, "La 4f": 3, "Ge 4s": 3, "the rest": 7}, "states_at_the_fermi_level_per_eV_per_atom_of_its_element": {"La 5d": 0.59, "La 4f": 0.081, "Ru 4d": 0.46, "Ir 5d": 0.4, "Ge 4s": 0.037, "Ge 4p": 0.33}}, "ground_state": {"method": "r²SCAN", "program": "our DFT code", "energy_above_hull_meV_per_atom": 14, "magnetic_order": "none"}, "notes_on_the_results": {"notes": ["Within 1.5 eV of the Fermi level the density of states, per eV and atom and averaged over about 0.1 eV, is highest (0.85) at the lower end of that range. Within 1.5 eV of the Fermi level it is lowest (0.37) at +0.50 eV."]}, "run_times": {"this_property": ["Our DFT code, r²SCAN single point with density of states (10 atoms, 256 k-points, 1,575-point k-mesh for the density of states): 31 s on 16 vCPUs (AMD EPYC)."]}}